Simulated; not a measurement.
{"formula": "C10H6O2S2", "space_group": "P2_1/c", "property": "Bader charges", "method": {"name": "r²SCAN+rVV10, with Bader's analysis of the density", "program": "our DFT code", "known_error": "In our tests on over 100 crystals, our DFT code's and VASP's mean charges of an element differed by 0.01 e in the median, and by about 0.3 e at most, in perchlorates, where our DFT code's match a calculation with all the electrons."}, "notes": ["Sites are numbered by element in the order of the structure's list, and are given only where an element's atoms differ by 0.05 e or more.", "A Bader charge is not an oxidation state: in a salt it's usually smaller, and in an alloy it also counts how the atoms share the space.", "Our own script averages the atoms' charges, and gives any maximum of the density on a bond between two like atoms of a non-metal or metalloid to those atoms.", "The remaining notes are on the crystal's structure and ground state.", "In a crystal of molecules, the gap in r²SCAN+rVV10 was typically 35 to 45% narrower than by G₀W₀ in our tests."], "values": {"mean_charges_e": {"C": 0.1, "H": 0.11, "O": -1.17, "S": 0.35}, "charges_of_unlike_sites_e": {"C1": 0.01, "C2": 0.0, "C3": -0.3, "C4": -0.23, "C5": 1.01}, "mean_basin_volumes_Å3": {"C": 10.3, "H": 6.1, "O": 17.3, "S": 23.4}}, "structure": {"cell": {"a": 7.229, "b": 4.679, "c": 13.182, "beta": 97.43}, "sites": [["C", "4e", 0.0796, 0.0452, 0.3485], ["C", "4e", 0.1271, 0.67, 0.9213], ["C", "4e", 0.2276, 0.1192, 0.2979], ["C", "4e", 0.312, 0.7458, 0.4275], ["C", "4e", 0.3955, 0.5315, 0.4985], ["H", "4e", 0.0562, 0.6458, 0.1662], ["H", "4e", 0.0307, 0.7356, 0.468], ["H", "4e", 0.2302, 0.2726, 0.2371], ["O", "4e", 0.3044, 0.0988, 0.0559], ["S", "4e", 0.4251, 0.5653, 0.8408]], "relaxed_in": "r²SCAN+rVV10", "starting_structure": "a measured one from the Crystallography Open Database"}, "ground_state": {"method": "r²SCAN+rVV10", "program": "our DFT code", "energy_above_hull_meV_per_atom": 273, "magnetic_order": "none"}, "notes_on_the_results": {"notes": ["The remaining notes are on the crystal's structure and ground state.", "Its volume ends 6% smaller than in the measured structure from which it began. The calculation leaves out thermal and zero-point expansion."]}, "run_times": {"this_property": ["Our DFT code, r²SCAN+rVV10 single point with Bader charges (40 atoms, 80 k-points): 18 s on 16 vCPUs (Intel Xeon)."]}}